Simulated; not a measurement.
{"formula": "V2AlC", "space_group": "P6_3/mmc", "property": "the elastic constants, and the bulk, shear and Young's moduli", "method": {"name": "small strains, starting from the crystal as relaxed in vdW-DF-cx", "program": "VASP 6.6.1", "run_in": "vdW-DF-cx", "as_run": ["VASP strained the relaxed crystal, in vdW-DF-cx."], "in_general": "The cell is strained slightly along each independent direction, its atoms are relaxed, and the elastic constants are read from the stresses, in the ground state's own method and magnetic order. The moduli are Hill's means for a dense polycrystal at 0 K. They say how a perfect crystal gives at first, and nothing of when it yields or breaks. Our DFT code, VASP or ABINIT gives the forces and stresses, and our own scripts fit the constants to them. Outside our DFT code they also relax the atoms, and they correct VASP's stress for its cutoff."}, "notes": ["VASP strained the relaxed crystal, in vdW-DF-cx."], "values": {"bulk_modulus_in_GPa": 181, "shear_modulus_in_GPa": 138, "Young's_modulus_in_GPa": 331}, "structure": {"cell": {"a": 2.884, "c": 13.062}, "sites": [["V", "4f", "1/3", "2/3", 0.5855], ["Al", "2c", "1/3", "2/3", 0.25], ["C", "2a", 0, 0, 0]], "relaxed_in": "vdW-DF-cx", "starting_structure": "a calculated one from the Materials Project"}, "notes_on_the_results": {"notes": ["Elastic constants in GPa (atoms relaxed under strains of about 2%, x along a and y in the plane of a and b): C₁₁ = 352, C₁₂ = 78.0, C₁₃ = 109, C₃₃ = 336, C₄₄ = 156.", "A polycrystal, by Hill's mean: bulk modulus 181 GPa, shear modulus 138 GPa, Young's modulus 331 GPa, Poisson's ratio 0.20."]}, "run_times": {"this_calculation": ["The learned potential PET-OMat, finite-difference Hessian to precondition DFT's relaxation, 4 runs (8 atoms): 8 to 9 s each on 4 vCPUs (AMD EPYC), summing to 33 s.", "VASP, vdW-DF-cx relaxation in a fixed cell for the elastic constants, 4 runs (8 atoms, 3,174 k-points, 3 steps): 5.3 to 44 min each on 16 vCPUs (AMD EPYC), summing to 88 min.", "Together these used 23 vCPU-hours."]}}